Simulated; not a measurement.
{"material": "amorphous Ti₇₁Hf₁₅Zr₁₄ oxide", "family": "optical oxide films and glasses", "design": {"base": "Ti", "second": "Zr", "second_percent": 14, "third": "Hf", "third_percent": 15, "fourth": null, "fourth_percent": 0}, "nominal_atomic_percent": {"Hf": 5.0, "O": 66.67, "Ti": 23.67, "Zr": 4.67}, "method": "One cell of this glass, which learned potentials quenched from the melt and DFT then relaxed. One cell's values scatter about the glass's. Springs kept the hot anions from pairing. So fast a quench leaves more disorder than a real glass has, and the composition may really crystallise or unmix. VASP then calculated the cells in r²SCAN+rVV10 at one k-point, without spin. A cell counts as relaxed if no force is over 0.15 eV/Å. A learned potential proposes how the ions follow a strain or a field, and directions in which it slides are pinned. That can leave one cell's modulus a fifth too high. The moduli are Voigt's averages, an upper bound. Neighbours are counted within 1.32 times the cation's usual distance to its three nearest anions, and their means are over the cations. The mean bond length averages each kind of bond's median. The formation energy is from the elements' crystals and molecules, whose runs had their own cutoff and k-meshes, with no correction. The electrons' responses are plain r²SCAN's. The spectrum is of independent electrons on a finer mesh, with the empty bands raised by HSE06's shift. Tauc's line is fitted where α is 30,000 to 200,000 per cm, and no gap is given where it ends well below the cells' lowest transitions. The index is at 633 nm, from ε∞ in a finite field, with that spectrum's dispersion.", "check_against_measurements": {"summary": "Against measurements on dense films and bulk glasses of oxides and oxynitrides, this method's mean error, and its root-mean-square error in a change, were: density 1% low and 5% (45 cases); Young's modulus 18% low and 21% (29 cases); index 1% high and 3% (34 cases); dielectric constant κ 3% low and 37% (76 cases); Tauc gap 13% low and 23% (31 cases, and 1 with no value). Over amorphous materials of all sorts, they were 1% high and 2% for 50 bond lengths, and 1% high and 13% for 53 coordination numbers. No formation energy or thermal conductivity was compared.", "properties": {"density": {"bar": "met", "least_change_taken_as_resolved": "12%"}, "Young's modulus": {"bar": "missed, with an error in a change of 21% (23% among films), against a bar of 11% and 64% for predicting no change", "least_change_taken_as_resolved": "26%"}, "refractive index": {"bar": "missed, with an error in a change of 4.1% among films, against a bar of 3.5% and 19% for predicting no change", "least_change_taken_as_resolved": "7%"}, "dielectric constant κ": {"bar": "missed, with an error in a change of 37% (45% among films), against a bar of 15% and 90% for predicting no change", "least_change_taken_as_resolved": "57%"}, "Tauc gap": {"bar": "missed, with an error in a change of 23%, against a bar of 9% and 39% for predicting no change", "least_change_taken_as_resolved": "26%"}, "mean bond length": {"bar": "missed, with an error in a change of 2.7% among films, against a bar of 2% and 22% for predicting no change", "least_change_taken_as_resolved": "4%"}, "mean coordination number": {"bar": "missed, with an error in a change of 13% (15% among films), against a bar of 10% and 69% for predicting no change", "least_change_taken_as_resolved": "17%"}}}, "atoms_in_the_cell": {"Hf": 5, "O": 66, "Ti": 23, "Zr": 5}, "density_g_per_cm3": 5.124, "youngs_modulus_gpa": 149.843, "mean_coordination": 5.848, "mean_bond_length_angstrom": 2.003, "formation_energy_ev_per_atom": -3.439, "static_dielectric_constant": 30.915, "refractive_index": 2.347, "tauc_gap_ev": 4.189, "bulk_modulus_gpa": 112.937, "shear_modulus_gpa": 58.584, "electronic_dielectric_constant": 5.22, "hse06_gap_between_levels_at_gamma_ev": 4.356, "failures": [], "structure_from_the_learned_potential": {"cubic_cell_side_angstrom": 10.445, "positions_angstrom": {"Hf": [[8.502, 6.212, 1.835], [2.534, 2.092, 1.164], [5.748, 8.546, 3.086], [4.964, 4.134, 1.004], [0.842, 1.524, 4.317]], "O": [[2.626, 8.043, 9.724], [7.737, 7.706, 0.365], [6.398, 6.055, 8.689], [8.639, 0.694, 0.488], [8.977, 4.446, 7.695], [3.774, 10.295, 7.643], [2.415, 9.216, 1.491], [9.342, 9.125, 6.032], [0.82, 7.285, 7.657], [0.497, 1.413, 6.373], [5.314, 4.32, 3.019], [6.903, 3.447, 4.972], [9.737, 5.841, 0.31], [1.943, 3.293, 4.339], [1.072, 9.933, 8.298], [7.503, 9.736, 2.195], [7.485, 6.081, 5.498], [4.369, 6.031, 0.374], [7.265, 8.673, 4.549], [9.922, 3.223, 4.985], [9.346, 7.861, 2.728], [4.821, 5.969, 4.851], [2.509, 1.175, 2.986], [3.32, 3.316, 9.98], [5.867, 1.51, 7.575], [0.993, 4.425, 6.993], [0.888, 0.916, 0.531], [3.958, 7.436, 2.948], [6.776, 9.589, 7.172], [7.07, 2.176, 2.131], [8.756, 9.57, 8.903], [6.724, 6.761, 2.852], [4.696, 1.947, 1.067], [0.042, 8.905, 0.5], [3.426, 7.54, 6.82], [3.019, 2.268, 7.71], [8.277, 0.841, 4.489], [1.799, 6.732, 1.595], [8.751, 3.326, 10.424], [5.88, 7.469, 6.574], [1.585, 5.424, 9.503], [1.774, 8.196, 4.378], [3.155, 3.92, 2.117], [2.359, 5.704, 4.432], [5.089, 10.442, 2.642], [3.109, 0.582, 10.105], [6.258, 3.99, 7.377], [6.851, 5.297, 0.609], [8.056, 4.667, 3.052], [6.241, 0.461, 9.88], [4.958, 1.421, 4.89], [4.464, 9.051, 4.755], [0.062, 10.118, 3.519], [8.828, 7.232, 7.604], [8.519, 1.78, 7.792], [0.602, 2.659, 8.738], [5.897, 3.235, 9.797], [5.233, 8.346, 1.037], [5.176, 8.202, 8.995], [0.074, 5.204, 2.733], [3.46, 5.239, 7.978], [10.151, 6.048, 5.337], [9.985, 2.153, 2.62], [0.949, 3.405, 0.825], [2.388, 0.389, 5.359], [4.273, 3.797, 5.735]], "Ti": [[3.574, 4.363, 3.99], [8.653, 9.707, 3.818], [5.673, 2.689, 6.082], [3.291, 7.437, 4.823], [2.085, 3.819, 8.531], [2.44, 6.835, 8.408], [4.966, 8.877, 7.422], [2.182, 0.671, 7.185], [6.583, 5.34, 4.047], [3.877, 0.334, 4.107], [0.626, 4.744, 4.386], [9.972, 8.818, 7.64], [9.992, 2.783, 7.266], [7.633, 7.782, 6.179], [6.066, 7.011, 10.258], [8.751, 9.327, 0.384], [1.706, 9.834, 10.238], [7.34, 0.463, 8.302], [6.294, 0.817, 1.388], [10.099, 5.813, 7.079], [0.864, 5.26, 0.876], [3.498, 7.589, 1.133], [9.833, 2.151, 0.738]], "Zr": [[0.856, 8.387, 2.6], [5.134, 5.572, 6.936], [7.449, 4.317, 9.166], [4.572, 1.707, 9.191], [8.283, 2.712, 3.685]]}}, "structure_relaxed_by_dft": {"cubic_cell_side_angstrom": 10.434, "positions_angstrom": {"Hf": [[8.475, 6.199, 1.815], [2.531, 2.086, 1.163], [5.741, 8.534, 3.088], [4.969, 4.125, 1.001], [0.848, 1.515, 4.311]], "O": [[2.614, 8.039, 9.719], [7.722, 7.695, 0.361], [6.385, 6.04, 8.669], [8.63, 0.69, 0.518], [8.963, 4.442, 7.678], [3.748, 10.279, 7.626], [2.413, 9.207, 1.493], [9.342, 9.13, 6.023], [0.812, 7.267, 7.647], [0.479, 1.385, 6.358], [5.308, 4.318, 3.012], [6.886, 3.444, 4.959], [9.737, 5.842, 0.301], [1.944, 3.282, 4.339], [1.075, 9.919, 8.3], [7.481, 9.712, 2.2], [7.441, 6.067, 5.533], [4.372, 6.025, 0.361], [7.252, 8.657, 4.551], [9.912, 3.209, 5.004], [9.332, 7.833, 2.734], [4.82, 5.981, 4.83], [2.504, 1.167, 2.978], [3.322, 3.312, 9.973], [5.867, 1.482, 7.564], [0.985, 4.436, 6.974], [0.885, 0.908, 0.549], [3.946, 7.439, 2.944], [6.777, 9.563, 7.167], [7.061, 2.184, 2.134], [8.751, 9.574, 8.89], [6.716, 6.754, 2.854], [4.686, 1.938, 1.067], [0.034, 8.899, 0.505], [3.407, 7.529, 6.815], [3.064, 2.286, 7.682], [8.262, 0.837, 4.485], [1.797, 6.723, 1.595], [8.749, 3.318, 10.407], [5.841, 7.47, 6.553], [1.609, 5.416, 9.499], [1.765, 8.193, 4.38], [3.147, 3.915, 2.11], [2.36, 5.695, 4.425], [5.076, 10.428, 2.641], [3.095, 0.587, 10.085], [6.254, 3.963, 7.371], [6.849, 5.291, 0.613], [8.06, 4.673, 3.065], [6.249, 0.454, 9.873], [4.962, 1.42, 4.878], [4.459, 9.045, 4.76], [0.06, 10.108, 3.51], [8.808, 7.239, 7.599], [8.518, 1.797, 7.803], [0.645, 2.633, 8.684], [5.893, 3.226, 9.789], [5.227, 8.336, 1.035], [5.161, 8.2, 8.983], [0.101, 5.171, 2.736], [3.457, 5.227, 7.951], [10.11, 6.041, 5.314], [9.989, 2.163, 2.63], [0.95, 3.395, 0.797], [2.39, 0.406, 5.361], [4.284, 3.802, 5.717]], "Ti": [[3.574, 4.352, 3.977], [8.642, 9.689, 3.819], [5.669, 2.68, 6.081], [3.283, 7.432, 4.823], [2.115, 3.821, 8.523], [2.437, 6.831, 8.397], [4.96, 8.886, 7.406], [2.167, 0.703, 7.19], [6.575, 5.342, 4.057], [3.866, 0.333, 4.108], [0.633, 4.739, 4.396], [9.967, 8.81, 7.629], [9.998, 2.791, 7.228], [7.597, 7.796, 6.194], [6.044, 7.006, 10.235], [8.728, 9.315, 0.367], [1.7, 9.818, 10.22], [7.34, 0.48, 8.292], [6.285, 0.815, 1.395], [10.067, 5.813, 7.059], [0.87, 5.249, 0.877], [3.491, 7.587, 1.135], [9.827, 2.143, 0.751]], "Zr": [[0.844, 8.379, 2.598], [5.141, 5.561, 6.921], [7.449, 4.303, 9.152], [4.572, 1.701, 9.188], [8.275, 2.717, 3.687]]}}, "run_times": ["melt and quench on the learned potential PET-MAD-S 1.6 (with VASP's single points, to correct its pressure), 6 runs (99 to 102 atoms): 7,868 to 9,589 s each on 4 vCPUs (AMD EPYC).", "r²SCAN+rVV10 relaxation in VASP, 6 runs (99 to 102 atoms): 378 to 2,210 s each on 16 vCPUs (AMD EPYC, Intel Xeon).", "r²SCAN response to a field in VASP, 4 runs (99 to 102 atoms): 1,128 to 2,112 s each on 16 vCPUs (AMD EPYC, Intel Xeon).", "r²SCAN+rVV10 force constants in VASP, 4 runs (99 to 102 atoms): 619 to 922 s each on 16 vCPUs (AMD EPYC, Intel Xeon).", "r²SCAN+rVV10 elastic constants in VASP, 6 runs (99 to 102 atoms): 902 to 1,599 s each on 16 vCPUs (AMD EPYC, Intel Xeon).", "HSE06 levels in VASP, 4 runs (99 to 102 atoms): 266 to 342 s each on 16 vCPUs (AMD EPYC).", "r²SCAN optical spectrum in VASP, 4 runs (99 to 102 atoms): 601 to 1,171 s each on 16 vCPUs (AMD EPYC)."]}